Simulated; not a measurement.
{"formula": "YIn2AlS6", "space_group": "C2/c", "property": "Bader charges", "method": {"name": "r²SCAN+rVV10, with Bader's analysis of the density", "program": "our DFT code", "known_error": "In our tests on over 100 crystals, our DFT code's and VASP's mean charges of an element differed by 0.01 e in the median, and by about 0.3 e at most, in perchlorates, where our DFT code's match a calculation with all the electrons."}, "notes": ["Sites are numbered by element in the order of the structure's list, and are given only where an element's atoms differ by 0.05 e or more.", "A Bader charge is not an oxidation state: in a salt it's usually smaller, and in an alloy it also counts how the atoms share the space.", "Our own script averages the atoms' charges, and gives any maximum of the density on a bond between two like atoms of a non-metal or metalloid to those atoms.", "The remaining notes are on the crystal's structure and ground state.", "The gap in r²SCAN+rVV10 is typically 20 to 30% too narrow, by our tests."], "values": {"mean_charges_e": {"Y": 2.07, "In": 1.41, "Al": 2.34, "S": -1.21}, "charges_of_unlike_sites_e": {"S1": -1.28, "S2": -0.95, "S3": -1.39}, "mean_basin_volumes_Å3": {"Y": 15.1, "In": 17.3, "Al": 5.6, "S": 31.4}}, "structure": {"cell": {"a": 11.855, "b": 13.135, "c": 6.74, "beta": 111.67}, "sites": [["Y", "4e", 0, 0.0985, 0.25], ["In", "8f", 0.1224, 0.4131, 0.1566], ["Al", "4e", 0, 0.8272, 0.25], ["S", "8f", 0.1215, 0.2287, 0.0741], ["S", "8f", 0.1192, 0.411, 0.526], ["S", "8f", 0.1295, 0.0659, 0.6726]], "relaxed_in": "r²SCAN+rVV10", "starting_structure": "a calculated one from the Alexandria database"}, "ground_state": {"method": "r²SCAN+rVV10", "program": "our DFT code", "energy_above_hull_meV_per_atom": 91, "magnetic_order": "none"}, "run_times": {"this_property": ["Our DFT code, r²SCAN+rVV10 single point with Bader charges (20 atoms, 90 k-points): 20 s on 16 vCPUs (AMD EPYC)."]}}